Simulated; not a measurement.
{"formula": "ErAuSn", "space_group": "F-43m", "property": "surface energy and band edges", "of": {"face": "(1 1 0)", "termination": "ErAuSn, with ErAuSn at 2.35 Å beneath it as cut"}, "method": {"name": "r²SCAN on a slab, with HSE06 for the band edges that are marked so", "program": "our DFT code", "known_error": "In our tests on ten faces, ionisation energies were on average 0.4 eV off in HSE06 and 0.8 in r²SCAN, and up to 1.1 and 1.7 too low (MgO), and seven faces' affinities 0.3 and 0.4 eV off on average, and up to 0.9 and 1.2; the surface energy is untested."}, "notes": ["The band edges given are the crystal's own.", "The surface stress is rough: in our test on one face of a metal, it went from 0.8 to 1.9 N/m with the mesh and the thickness.", "The cut breaks 12.8 Er–Sn (3.32 Å), 6.4 Au–Sn (2.87 Å) and 6.4 Er–Au (2.87 Å) bonds per nm², for the two new faces together.", "The band edges leave out the 4f levels of Er, which may really lie in the gap and set the ionisation energy or the affinity.", "The slab is bare and stoichiometric. A learned potential (PET-OMat) chose its cut and starting positions, from which r²SCAN relaxed it, with its middle held. A reconstruction may have been missed.", "The remaining notes are on the crystal's structure and ground state.", "Er is calculated as trivalent, with its 4f electrons held in the core, so their moment and levels are left out. Its PAW file is pslibrary's, regenerated with an added f projector that was set by agreement with VASP.", "In an intermetallic compound, boride, carbide or silicide of a transition metal, the gap in r²SCAN can be too wide as well as too narrow.", "With spin–orbit coupling a gap in r²SCAN is usually too narrow, so it needn't be nearer the real one than the gap without.", "The ground state's values with spin–orbit coupling are our DFT code's without it, plus the changes that VASP finds in r²SCAN, since our DFT code can't add it with our PAW files that hold 4f electrons in the core."], "caution": "Some of these results are doubtful; see the notes after them.", "structure": {"cell": {"a": 6.639}, "sites": [["Er", "4a", 0, 0, 0], ["Au", "4c", 0.25, 0.25, 0.25], ["Sn", "4b", 0.5, 0.5, 0.5]], "relaxed_in": "r²SCAN", "starting_structure": "a measured one from the Crystallography Open Database", "slab": {"atoms": 30, "thickness_A": 23.5, "surface_cell": {"a": 4.69, "b": 6.64, "gamma": 90.0}}}, "values": {"surface_energy_J_per_m2": 1.41, "ionisation_energy_eV": 4.05, "electron_affinity_eV": 3.94, "ionisation_energy_hse06_eV": 4.06, "electron_affinity_hse06_eV": 3.87, "work_function_eV": 3.96, "gap_at_face_eV": 0.0, "tensile_surface_stress_averaged_over_directions_N_per_m": 1.3, "outer_atoms_move_out_from_slab_middle_A": {"Er": -0.05, "Au": -0.09, "Sn": 0.22}}, "ground_state": {"method": "r²SCAN", "program": "our DFT code", "energy_above_hull_meV_per_atom": 0, "magnetic_order_without_4f_moments": "none"}, "notes_on_the_results": {"notes": ["The face has states of its own at the Fermi level. Moments or a larger reconstruction could open a gap and lower the energy.", "HSE06 was run on a mesh that is coarse for a slab with no gap, so its band edges are less sure.", "The values leave out spin–orbit coupling, which takes the crystal's gap from 0.12 to 0.00 eV, and can move both band edges. If it inverts the bands, the real face may have states that cross the gap."]}, "run_times": {"this_property": ["The learned potential PET-OMat, first guess at the structure, which DFT may not use (3 atoms): 8 s on 4 vCPUs (AMD EPYC).", "The learned potential PET-OMat, screening and relaxations of candidate slabs, 4 runs (at most 128 atoms): from 27 s (1 face) to 1.7 min (8 faces) on 16 vCPUs (AMD EPYC), summing to 3.8 min.", "Our DFT code, r²SCAN single point, 13 runs: from 10 s (3 atoms, 324 k-points) to 94 s (3 atoms, 3,024 k-points) on 4 vCPUs (AMD EPYC), summing to 8.7 min.", "Our DFT code, r²SCAN single point, 14 runs: from 27 s (30 atoms, 25 k-points, cell with vacuum) to 7.8 min (66 atoms, 48 k-points, cell with vacuum) on 16 vCPUs (AMD EPYC), summing to 29 min.", "Our DFT code, r²SCAN relaxation in a fixed cell, 8 runs (cell with vacuum): from 31 s (30 atoms, 16 k-points, 5 steps) to 3.7 min (66 atoms, 24 k-points, 4 steps) on 16 vCPUs (AMD EPYC), summing to 11 min.", "Our DFT code, r²SCAN single point with band energies (42 atoms, 25 k-points, bands at 16 k-points, cell with vacuum): 44 s on 16 vCPUs (AMD EPYC).", "Our DFT code, r²SCAN single point with band energies (3 atoms, 6×6×6 k-mesh, bands at 1 k-point): 5 s on 4 vCPUs (AMD EPYC).", "Our DFT code, HSE06 single point, 3 runs: from 9 s (3 atoms, 6×6×6 k-mesh) to 21 min (21 atoms, 20 k-points, cell with vacuum) on 16 vCPUs (AMD EPYC), summing to 34 min.", "Our DFT code, HSE06 single point (48 atoms, 10 k-points, cell with vacuum): 76 min on 32 vCPUs (AMD EPYC).", "Together these used 62 vCPU-hours.", "These runs were for 6 cuts of its faces together."]}}